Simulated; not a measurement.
{"formula": "Ti3Ge2", "space_group": "P4/mbm", "property": "magnetic ground state among collinear orders", "method": {"name": "r²SCAN", "program": "dft", "known_error": "On metals with no moment on V to Ni or in an f shell in our tests, it told rightly whether a magnet has a net moment or is an antiferromagnet in 4 of 7, gave moments to 7 of 18 that have no magnetic order, and made weak magnets' moments several times too large. Its competing phases and elements may have used one too. Put on one zero, their energies agreed within 0.13 meV per atom in nine of ten, but about one magnetic run in fifty ended in another state."}, "notes": ["The moments are spins alone, and a site's is that within a sphere whose radius is about 0.4 of its atom's shortest bond.", "A label such as Ti1 counts that element's sites, in the structure's order."], "caution": "Some of these results are doubtful; see the notes after them.", "structure": {"cell": {"a": 6.768, "c": 3.491}, "sites": [["Ti", "2a", 0, 0, 0], ["Ti", "4h", 0.1688, 0.6688, 0.5], ["Ge", "4g", 0.3667, 0.8667, 0]], "relaxed_in": "r²SCAN", "starting_structure": "a calculated one from the Alexandria database"}, "values": {"magnetic_order": "antiferromagnetic", "kind_of_order_is_decided_in_this_method": false, "net_moment_μB_per_formula_unit": 0.0, "site_moments_μB": {"Ti1": [0.37, -0.37]}, "list_of_orders": [{"order": "the ground state's order (spins opposed in all of the Ti1–Ti1 pairs at 3.49 Å and all at 4.79 Å)", "energy_meV_per_magnetic_atom": -3.7}, {"order": "no moments", "energy_meV_per_magnetic_atom": 0}]}, "ground_state": {"method": "r²SCAN", "program": "dft", "energy_above_hull_meV_per_atom": 45}, "notes_on_the_results": {"notes": ["By their coarse meshes of k-points, the list's energies can be several meV off.", "The magnetic order is undecided, since the lowest states are too close to rank with confidence. The values are for one of them. Spins are opposed in all of the Ti1–Ti1 pairs at 3.49 Å and in all at 4.79 Å. Only some starts reach its moments, and DFT often gives such a metal moments that the real one lacks, so this one's may not be real.", "This is the lowest state found from 11 collinear starts. The list's distances and energies, per magnetic atom, are from rougher runs with fewer k-points, on the structure relaxed from parallel spins. With the full k-points, and relaxed only where that promised a gain, this state lies 3.4 meV per magnetic atom below the state without moments. Relaxing this order promised next to no gain, so its structure is the one to which the parallel start relaxed. The atoms that count as magnetic here are 1/3 of the Ti."]}}